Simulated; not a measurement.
{"formula": "Ba2Au3Ga4Sn", "space_group": "P-4m2", "property": "orbital make-up of the electronic states", "method": {"name": "r²SCAN, with Löwdin's projections of the states", "program": "our DFT code", "known_error": "In our tests on 61 crystals, our DFT code and VASP agreed within 0.05 eV on a centre and 1 point on a share nine times in ten, but another choice of orbitals often changes a share by 10 to 60% of itself, and typically moves a centre by 0.1 eV, or by 0.3 for an early metal's d and 0.7 for a metal's p."}, "notes": ["Our DFT code projects the states on free atoms' orbitals, made orthogonal by Löwdin's method, and our own script averages over energy, so counts and shares are approximate.", "A shell's centre is the mean energy of the middle 80% of its filled states, over all its element's atoms, and its marks are the means around their 10% and 90% points. Its count includes its share of the bonds, so a formally empty shell has one too.", "Energies are from the Fermi level, and states are counted down to −12 eV, or −17 for Ba 5p, Ga 4s, Ga 4p, Sn 5s and Sn 5p. A shell may have gaps between its marks, so its centre is a mean and needn't be a level. Weight in a distant band can pull a mark far out, and the centre too.", "Densities of states are of both spins, and are converged to about 5%, except beside narrow peaks and in dips. Those at the Fermi level are averaged over about 0.1 eV, so beside a steep edge they take in its tail.", "The rest of the states lies in shells that aren't named, such as most elements' outer s, or in no orbital, as between the atoms. Most metals' empty p shells aren't projected on, so their neighbours' counts and shares take in part of that weight.", "The empty d shell of Ba is projected on for the shares, and not for the counts.", "The d shell of Ba is wide enough to take in part of the neighbours' states, so its weight at the Fermi level can be too high.", "These states are calculated without spin–orbit coupling, which would split Au 5d, Ba 5p and Sn 5p."], "values": {"filled_shells": {"Ba 5p": {"electrons_per_atom": 6.0, "centre_eV": -13.51, "lower_mark_eV": -13.7, "upper_mark_eV": -12.5}, "Au 5d": {"electrons_per_atom": 9.6, "centre_eV": -4.84, "lower_mark_eV": -5.9, "upper_mark_eV": -3.7}, "Ga 4s": {"electrons_per_atom": 1.4, "centre_eV": -6.04, "lower_mark_eV": -8.9, "upper_mark_eV": -1.7}, "Ga 4p": {"electrons_per_atom": 2.4, "centre_eV": -2.88, "lower_mark_eV": -7.8, "upper_mark_eV": -0.3}, "Sn 5s": {"electrons_per_atom": 1.4, "centre_eV": -7.43, "lower_mark_eV": -9.7, "upper_mark_eV": -2.6}, "Sn 5p": {"electrons_per_atom": 2.8, "centre_eV": -3.39, "lower_mark_eV": -7.8, "upper_mark_eV": -0.8}}, "states_at_the_fermi_level_per_eV_per_atom": 0.46, "mean_states_per_eV_per_atom_in_ranges_from_the_fermi_level": {"−1.5 to 0 eV": 0.43, "−0.3 to 0 eV": 0.49, "0 to 0.3 eV": 0.41, "0 to 1.5 eV": 0.32}, "shares_at_the_fermi_level_percent": {"Ga 4p": 45, "Ba 5d": 24, "Sn 5p": 7, "Au 5d": 6, "Ga 4s": 6, "Sn 5s": 1, "the rest": 10}, "states_at_the_fermi_level_per_eV_per_atom_of_its_element": {"Ba 5d": 0.56, "Au 5d": 0.099, "Ga 4s": 0.07, "Ga 4p": 0.52, "Sn 5s": 0.064, "Sn 5p": 0.31}}, "structure": {"cell": {"a": 4.608, "c": 11.046}, "sites": [["Ba", "2g", 0, 0.5, 0.2572], ["Au", "1a", 0, 0, 0], ["Au", "2g", 0, 0.5, 0.6188], ["Ga", "1c", 0.5, 0.5, 0.5], ["Ga", "1d", 0, 0, 0.5], ["Ga", "2g", 0, 0.5, 0.8566], ["Sn", "1b", 0.5, 0.5, 0]], "relaxed_in": "r²SCAN", "starting_structure": "a calculated one from the Alexandria database"}, "ground_state": {"method": "r²SCAN", "program": "our DFT code", "energy_above_hull_meV_per_atom": 15, "magnetic_order": "none"}, "notes_on_the_results": {"notes": ["Within 1.5 eV of the Fermi level the density of states, per eV and atom and averaged over about 0.1 eV, is highest (0.56) at −0.40 eV. It stays above half of that from −2.73 to +1.13 eV, which reaches beyond those 1.5 eV. Within 1.5 eV of the Fermi level it is lowest (0.13) at the upper end of that range."]}, "run_times": {"this_property": ["Our DFT code, r²SCAN single point with density of states, 2 runs (10 atoms, 256 k-points, 1,176-point k-mesh for the density of states): 40 to 60 s each on 16 vCPUs.", "Of these, the runs added for the analysis of the shells (methods run: r²SCAN) used 16 vCPU-minutes.", "Of these, the runs added for the analysis of the Fermi level (methods run: r²SCAN) used 11 vCPU-minutes.", "A calculation may also rest on runs that weren't added for it."]}}